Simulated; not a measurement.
{"formula": "KGaGe", "space_group": "P-6m2", "property": "spin–orbit splittings at the band edges", "method": {"name": "r²SCAN with spin–orbit coupling", "program": "dft", "known_error": "In our tests on 11 semiconductors with no atom heavier than tellurium, r²SCAN's split-off energies were typically 5% under the measured ones (in Carrier and Wei, arXiv:cond-mat/0403409), while its gaps are usually too narrow, and its spin splittings have had only one test against measurement (Sakano et al., arXiv:1205.3005)."}, "notes": ["The bands, and so the gap, were made self-consistent with spin–orbit coupling, with no atom moved."], "caution": "The crystal's structure or ground state is in some doubt; see the notes after the results.", "values": {"r²SCAN_gap_without_the_coupling_eV": 0.32, "r²SCAN_gap_with_the_coupling_eV": 0.23, "valence_top_at": "A", "conduction_bottom_at": "H", "valence_spin_splitting_meV": 0, "valence_spin_splitting_coefficient_α_eV_Å": "under 0.05", "conduction_spin_splitting_meV": 8}, "structure": {"cell": {"a": 4.215, "c": 5.45}, "sites": [["K", "1a", 0, 0, 0], ["Ga", "1d", "1/3", "2/3", 0.5], ["Ge", "1f", "2/3", "1/3", 0.5]], "relaxed_in": "r²SCAN", "starting_structure": "a calculated one from the Alexandria database"}, "ground_state": {"method": "r²SCAN", "program": "dft", "energy_above_hull_meV_per_atom": 0, "magnetic_order": "none"}, "notes_on_the_results": {"notes": ["Without the coupling, neither edge is a threefold level that lies clear of the other bands, so no split-off energy is given.", "Spins at the valence edge: the band's two branches lie within 1 meV of each other. Near A they have no splitting that is linear in k, or one with a coefficient under 0.05 eV Å.", "Spins at the conduction edge: the band's two branches lie 8.2 meV apart. The edge is a valley away from the k-points at which time reversal makes them meet, so it has no linear coefficient.", "The remaining notes are on the crystal's structure and ground state.", "In r²SCAN, a gap as narrow as this crystal's is often half the real one, or less."]}, "run_times": {"this_property": ["r²SCAN+SOC single point with band energies (3 atoms, 245 k-points, with a search for the band edges over many further k-points): 15 s on 4 vCPUs (Intel Xeon)."]}}